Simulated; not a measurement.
{"formula": "Ca[B(OH)4]2", "space_group": "P-1", "property": "effective masses", "method": {"name": "r²SCAN+rVV10 without spin–orbit coupling or phonons, as the bare bands' conductivity masses, averaged over each edge's carriers at 300 K", "program": "The DFT code and BoltzTraP2 26.3.1", "known_error": "We have no test on bands as narrow as its holes', whose masses depend strongly on the functional, and whose real carriers often hop as small polarons, while in our tests the electrons' masses of 12 semiconductors were 8% off HSE06's."}, "notes": ["A carrier's mass is the harmonic mean over directions.", "The distance to the next band is the least at one k-point, among the states within 0.1 eV of the edge.", "A density-of-states mass gives the effective density of states at 300 K, and can lie under the conductivity mass where a band isn't parabolic.", "Values are capped at 50 mₑ. A heavier mass is only rough, and the interpolation's noise can make it far too light.", "Coordinates of k are in the reciprocal axes of the conventional cell.", "The remaining notes are on the crystal's structure and ground state.", "The gap in r²SCAN+rVV10 is typically 20 to 30% too narrow, by our tests."], "structure": {"cell": {"a": 5.625, "b": 7.656, "c": 7.851, "alpha": 64.62, "beta": 72.63, "gamma": 71.31}, "sites": [["Ca", "2i", 0.1526, 0.2331, 0.322], ["H", "2i", 0.0693, 0.7305, 0.9599], ["H", "2i", 0.1256, 0.7969, 0.2889], ["H", "2i", 0.1393, 0.3599, 0.7108], ["H", "2i", 0.3317, 0.4645, 0.45], ["H", "2i", 0.3733, 0.7915, 0.5758], ["H", "2i", 0.4111, 0.8466, 0.059], ["H", "2i", 0.4545, 0.3955, 0.0363], ["H", "2i", 0.4467, 0.0465, 0.7936], ["B", "2i", 0.1756, 0.9677, 0.7345], ["B", "2i", 0.4076, 0.4261, 0.7868], ["O", "2i", 0.0137, 0.139, 0.1183], ["O", "2i", 0.0608, 0.1815, 0.6642], ["O", "2i", 0.1947, 0.4788, 0.6891], ["O", "2i", 0.233, 0.9092, 0.5638], ["O", "2i", 0.3085, 0.4504, 0.9733], ["O", "2i", 0.4123, 0.9241, 0.8016], ["O", "2i", 0.4167, 0.4347, 0.3338], ["O", "2i", 0.4473, 0.7778, 0.1892]], "relaxed_in": "r²SCAN+rVV10", "starting_structure": "a calculated one from the Materials Project"}, "values": {"electron_mass_mₑ": 0.54, "electron_masses_by_direction_mₑ": {"at 8° from [1−1−1]": 0.51, "at 9° from [01−1]": 0.53, "at 7° from a": 0.57}, "electron_mass_within_layers_mₑ": 0.55, "electron_density_of_states_mass_mₑ": 0.53, "effective_density_of_conduction_states_at_300_K_per_cm3": 9.7e+18, "conduction_bottom_at": "Γ", "distance_to_the_next_conduction_band_eV": 1.43, "hole_mass_mₑ": 12, "hole_masses_by_direction_mₑ": {"at 7° from [10−1]": 5.9, "at 15° from [101]": 16, "at 8° from the normal to the ac plane": "over 50"}, "hole_mass_within_layers_mₑ": 14, "hole_density_of_states_mass_mₑ": 11, "effective_density_of_valence_states_at_300_K_per_cm3": 8.6e+20, "valence_top_at": "zone-boundary point k = (0.5, 0, 0.5)", "distance_to_the_next_valence_band_eV": 0.07}, "ground_state": {"method": "r²SCAN+rVV10", "program": "dft", "energy_above_hull_meV_per_atom": 19, "magnetic_order": "none"}, "notes_on_the_results": {"notes": ["Holes, whose edge lies at the zone-boundary point k = (0.5, 0, 0.5): 5.90 mₑ at 7° from [10−1], 16.4 at 15° from [101] and 93 at 8° from the normal to the ac plane, with a harmonic mean of 12.4. Within the layers the mass runs from 9.05 mₑ at 21° from [11−1] to 28.1 along [1−11], with a harmonic mean of 13.7. Their density-of-states mass, with all bands and valleys, is 10.6 mₑ. At the edge's own wavevector, the next band lies 0.16 eV lower. Among the states within 0.1 eV of the edge, that vertical distance falls to about 0.07 eV.", "The remaining notes are on the crystal's structure and ground state.", "Another structure of this formula, one from the Materials Project in space group P-1 too but with its atoms arranged differently, lies 15 meV per atom below the crystal."]}, "run_times": {"this_property": ["r²SCAN+rVV10 single point with band energies, 5 runs (38 atoms, 36 k-points): from 13 s (bands at 110 k-points) to 23 s (bands at 320 k-points) on 16 vCPUs (AMD EPYC), summing to 89 s.", "BoltzTraP2, band interpolation and Boltzmann transport (38 atoms, 6 bands, 616 irreducible k-points): 8 s on 4 vCPUs (AMD EPYC).", "Together these used 24 vCPU-minutes."]}}